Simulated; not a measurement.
{"series": "Mo adatoms on bare faces of compounds and semiconductors", "what_changes": "the substrate", "about": "These values are gathered from the members' own records, and the series may have further members that aren't given here. A pair of members is compared in the methods that have both. The methods disagree on it if two put it in opposite orders, each by more than any stated margin, and it's otherwise too close to tell if one is within that margin. Signs are counted likewise. A percentage is null where the mean size is within the margin. Agreement between methods doesn't show that they're right.", "quantities": [{"quantity": "adsorption energy, in eV", "methods_and_checks": ["Plane-wave PAW in the DFT code. Sites and paths were searched on a learned potential that was corrected to each member's first method, and were converged in every semilocal one, while any hybrid's values are single points. An adsorption energy is from the clean slab and the free atom, and is negative where the atom binds. Against 26 measured adsorption energies of metal atoms, nearly all on metals, r²SCAN+rVV10's median error is 26% (0.53 eV; always guessing the measured median gives 15%), and it binds too strongly in 21. That misses our mark of 10%."], "members": [{"member": "bare C54-TiSi₂(001)", "note": "Its own record lists a doubt, and the adatom is only metastable on the surface. A rearranged structure has an adsorption energy of -6.96 eV in r²SCAN+rVV10.", "r²SCAN+rVV10": -4.098, "rev-vdW-DF2": -4.812, "RPBE": -3.805}, {"member": "bare CoSi₂(111), ending in a Si–Co–Si trilayer", "r²SCAN+rVV10": -6.008, "rev-vdW-DF2": -6.412, "RPBE": -5.489}, {"member": "bare GaAs(110)", "note": "Its own record lists a doubt, and the adatom is only metastable on the surface. A rearranged structure has an adsorption energy of -3.10 eV in r²SCAN+rVV10.", "r²SCAN+rVV10": -2.887, "rev-vdW-DF2": -3.418, "PBEsol": -3.805, "HSE06+D3(BJ)": -2.922}, {"member": "bare GaN(10-10)", "note": "Its own record lists a doubt, and the adatom is only metastable on the surface. A rearranged structure has an adsorption energy of -3.50 eV in r²SCAN+rVV10.", "r²SCAN+rVV10": -2.613, "rev-vdW-DF2": -3.339, "PBEsol": -3.341, "HSE06+D3(BJ)": -2.581}, {"member": "bare InAs(110)", "note": "Its own record lists a doubt, and the adatom is only metastable on the surface. A rearranged structure has an adsorption energy of -3.18 eV in r²SCAN+rVV10.", "r²SCAN+rVV10": -2.481, "PBEsol": -3.362, "HSE06+D3(BJ)": -2.604}, {"member": "bare InP(110)", "note": "Its own record lists a doubt, and the adatom is only metastable on the surface. A rearranged structure has an adsorption energy of -3.69 eV in r²SCAN+rVV10.", "r²SCAN+rVV10": -2.732, "rev-vdW-DF2": -3.809, "PBEsol": -3.909, "HSE06+D3(BJ)": -2.833}, {"member": "bare MgO(100)", "r²SCAN+rVV10": -0.637, "rev-vdW-DF2": -0.596, "PBEsol": -0.592, "HSE06+D3(BJ)": -0.843}, {"member": "bare NiAl(110)", "note": "Its own record lists a doubt.", "r²SCAN+rVV10": -2.831, "rev-vdW-DF2": -3.528, "RPBE": -2.529}, {"member": "bare NiSi(010), in the setting Pnma, whose b is the shortest axis", "note": "Its own record lists a doubt.", "r²SCAN+rVV10": -5.262, "rev-vdW-DF2": -5.949, "RPBE": -4.987}, {"member": "bare RuAl(110)", "note": "Its own record lists a doubt.", "rev-vdW-DF2": -5.347, "r²SCAN+rVV10": -4.52, "RPBE": -4.249}, {"member": "bare RuO₂(110)", "note": "Its own record lists a doubt, and the adatom is only metastable on the surface. A rearranged structure has an adsorption energy of -7.76 eV in rev-vdW-DF2.", "rev-vdW-DF2": -6.469, "r²SCAN+rVV10": -6.307}, {"member": "bare Si(100), with buckled dimers (p(2×2))", "note": "Its own record lists a doubt, and the adatom is only metastable on the surface. A rearranged structure has an adsorption energy of -5.64 eV in r²SCAN+rVV10.", "r²SCAN+rVV10": -4.281, "rev-vdW-DF2": -5.023, "PBEsol": -5.66, "HSE06+D3(BJ)": -3.908}, {"member": "bare TaC(100)", "r²SCAN+rVV10": -2.941, "rev-vdW-DF2": -3.747, "RPBE": -2.761}, {"member": "bare TiC(100)", "r²SCAN+rVV10": -3.213, "rev-vdW-DF2": -4.151, "RPBE": -3.107}, {"member": "bare TiN(100)", "note": "Its own record lists a doubt.", "r²SCAN+rVV10": -1.993, "rev-vdW-DF2": -2.823, "RPBE": -1.693}, {"member": "bare TiN(111), ending in Ti", "note": "Its own record lists a doubt.", "rev-vdW-DF2": -4.927, "r²SCAN+rVV10": -3.976, "RPBE": -3.922}, {"member": "bare WC(0001), ending in W", "r²SCAN+rVV10": -4.573, "rev-vdW-DF2": -5.403, "RPBE": -4.377}, {"member": "bare ZrN(100)", "note": "Its own record lists a doubt.", "r²SCAN+rVV10": -2.611, "rev-vdW-DF2": -3.436, "RPBE": -2.37}, {"member": "bare anatase TiO₂(101)", "note": "Its own record lists a doubt, and the adatom is only metastable on the surface. A rearranged structure has an adsorption energy of -3.14 eV in r²SCAN+rVV10.", "r²SCAN+rVV10": -2.585, "rev-vdW-DF2": -3.441, "PBEsol": -3.878, "HSE06+D3(BJ)": -2.248}, {"member": "bare cubic TaN(100), distorted", "note": "Its own record lists a doubt, and the adatom is only metastable on the surface. A rearranged structure has an adsorption energy of -4.85 eV in rev-vdW-DF2.", "rev-vdW-DF2": -3.891, "r²SCAN+rVV10": -3.145, "RPBE": -3.152}, {"member": "bare monoclinic HfO₂(-111)", "note": "Its own record lists a doubt, and the adatom is only metastable on the surface. A rearranged structure has an adsorption energy of -2.16 eV in r²SCAN+rVV10.", "r²SCAN+rVV10": -1.328, "rev-vdW-DF2": -1.943, "PBEsol": -2.195, "HSE06+D3(BJ)": -1.389}, {"member": "bare monoclinic ZrO₂(-111)", "note": "Its own record lists a doubt, and the adatom is only metastable on the surface. A rearranged structure has an adsorption energy of -2.22 eV in r²SCAN+rVV10.", "r²SCAN+rVV10": -1.281, "rev-vdW-DF2": -1.917, "PBEsol": -2.147, "HSE06+D3(BJ)": -1.333}, {"member": "bare rutile TiO₂(110)", "note": "Its own record lists a doubt, and the adatom is only metastable on the surface. A rearranged structure has an adsorption energy of -3.34 eV in r²SCAN+rVV10.", "r²SCAN+rVV10": -2.392, "rev-vdW-DF2": -3.224, "HSE06+D3(BJ)": -2.122}, {"member": "bare tetragonal W₂N(001), of the β-Mo₂N type", "note": "Its own record lists a doubt, and the adatom is only metastable on the surface. A rearranged structure has an adsorption energy of -6.27 eV in rev-vdW-DF2.", "rev-vdW-DF2": -4.952, "r²SCAN+rVV10": -4.172, "RPBE": -3.818}, {"member": "bare α-Al₂O₃(0001)", "note": "Its own record lists a doubt.", "r²SCAN+rVV10": -1.282, "rev-vdW-DF2": -1.607, "PBEsol": -1.594, "HSE06+D3(BJ)": -1.338}, {"member": "bare α-quartz SiO₂(0001), closed by siloxane bridges", "note": "Its own record lists a doubt.", "r²SCAN+rVV10": -0.187, "rev-vdW-DF2": -0.181, "PBEsol": -0.038, "HSE06+D3(BJ)": -0.354}, {"member": "bare β-Mo₂N(001)", "note": "Its own record lists a doubt, and the adatom is only metastable on the surface. A rearranged structure has an adsorption energy of -5.34 eV in rev-vdW-DF2.", "rev-vdW-DF2": -4.559, "r²SCAN+rVV10": -3.607, "RPBE": -3.282}, {"member": "bare β-Si₃N₄(0001)", "note": "Its own record lists a doubt.", "r²SCAN+rVV10": -5.211, "rev-vdW-DF2": -5.908, "PBEsol": -6.288, "HSE06+D3(BJ)": -5.384}, {"member": "bare θ-TaN(0001), ending in Ta", "note": "Its own record lists a doubt.", "rev-vdW-DF2": -5.676, "r²SCAN+rVV10": -4.982, "RPBE": -4.762}], "agreement": {"margin": 0.02, "all methods": {"on_each_member's_sign": {"agree": 29, "disagree": 0}, "on_each_pair's_order": {"agree": 374, "disagree": 11, "too_close_to_tell": 5}}, "rev-vdW-DF2 against r²SCAN+rVV10": {"on_each_member's_sign": {"agree": 28, "disagree": 0}, "on_each_pair's_order": {"agree": 367, "disagree": 7, "too_close_to_tell": 4}, "mean_difference": -0.673, "mean_absolute_difference_as_percent_of_the_mean_size": 20.7, "mean_absolute_difference_in_changes_between_members_as_percent_of_their_mean_size": 15.9}, "RPBE against r²SCAN+rVV10": {"on_each_member's_sign": {"agree": 15, "disagree": 0}, "on_each_pair's_order": {"agree": 101, "disagree": 3, "too_close_to_tell": 1}, "mean_difference": 0.242, "mean_absolute_difference_as_percent_of_the_mean_size": 6.3, "mean_absolute_difference_in_changes_between_members_as_percent_of_their_mean_size": 11.1}, "HSE06+D3(BJ) against r²SCAN+rVV10": {"on_each_member's_sign": {"agree": 13, "disagree": 0}, "on_each_pair's_order": {"agree": 75, "disagree": 2, "too_close_to_tell": 1}, "mean_difference": 0.00292, "mean_absolute_difference_as_percent_of_the_mean_size": 6.6, "mean_absolute_difference_in_changes_between_members_as_percent_of_their_mean_size": 13.5}, "PBEsol against r²SCAN+rVV10": {"on_each_member's_sign": {"agree": 12, "disagree": 0}, "on_each_pair's_order": {"agree": 61, "disagree": 4, "too_close_to_tell": 1}, "mean_difference": -0.775, "mean_absolute_difference_as_percent_of_the_mean_size": 35.2, "mean_absolute_difference_in_changes_between_members_as_percent_of_their_mean_size": 33.3}}}, {"quantity": "barrier for hopping, in the easiest direction, in eV", "methods_and_checks": ["Plane-wave PAW in the DFT code. Sites and paths were searched on a learned potential that was corrected to each member's first method, and were converged in every semilocal one, while any hybrid's values are single points. A barrier for hopping is the highest saddle on the lowest route that was found from the adatom's lowest site to a copy of it, less that site's energy. On flat faces, mostly of metals, r²SCAN+rVV10's barriers have a median error of 26% against 87 measurements, which misses our mark of 20%. Only 9 of them weren't on metals."], "members": [{"member": "bare CoSi₂(111), ending in a Si–Co–Si trilayer", "r²SCAN+rVV10": 2.49, "rev-vdW-DF2": 2.471, "RPBE": 2.42}, {"member": "bare MgO(100)", "r²SCAN+rVV10": 0.15, "rev-vdW-DF2": 0.141, "PBEsol": 0.18, "HSE06": 0.144}, {"member": "bare NiAl(110)", "note": "Its own record lists a doubt.", "r²SCAN+rVV10": 0.308, "rev-vdW-DF2": 0.776, "RPBE": 0.422}, {"member": "bare NiSi(010), in the setting Pnma, whose b is the shortest axis", "note": "Its own record lists a doubt.", "r²SCAN+rVV10": 1.783, "rev-vdW-DF2": 2.069, "RPBE": 1.815}, {"member": "bare RuAl(110)", "note": "Its own record lists a doubt.", "rev-vdW-DF2": 1.431, "r²SCAN+rVV10": 1.309, "RPBE": 1.288}, {"member": "bare TaC(100)", "r²SCAN+rVV10": 0.286, "rev-vdW-DF2": 0.165, "RPBE": 0.242}, {"member": "bare TiC(100)", "r²SCAN+rVV10": 1.039, "rev-vdW-DF2": 0.997, "RPBE": 1.069}, {"member": "bare TiN(100)", "note": "Its own record lists a doubt.", "r²SCAN+rVV10": 0.405, "rev-vdW-DF2": 0.349, "RPBE": 0.387}, {"member": "bare TiN(111), ending in Ti", "note": "Its own record lists a doubt.", "rev-vdW-DF2": 0.208, "r²SCAN+rVV10": 0.193, "RPBE": 0.202}, {"member": "bare WC(0001), ending in W", "r²SCAN+rVV10": 0.409, "rev-vdW-DF2": 0.467, "RPBE": 0.431}, {"member": "bare ZrN(100)", "note": "Its own record lists a doubt.", "rev-vdW-DF2": 1.274, "RPBE": 1.32}, {"member": "bare tetragonal W₂N(001), of the β-Mo₂N type", "note": "Its own record lists a doubt, and the adatom is only metastable on the surface. A rearranged structure has an adsorption energy of -6.27 eV in rev-vdW-DF2.", "rev-vdW-DF2": 0.996, "r²SCAN+rVV10": 0.968, "RPBE": 0.953}, {"member": "bare α-Al₂O₃(0001)", "note": "Its own record lists a doubt.", "r²SCAN+rVV10": 0.563, "PBEsol": 0.757, "HSE06": 0.522}, {"member": "bare β-Mo₂N(001)", "note": "Its own record lists a doubt, and the adatom is only metastable on the surface. A rearranged structure has an adsorption energy of -5.34 eV in rev-vdW-DF2.", "rev-vdW-DF2": 0.699, "r²SCAN+rVV10": 0.665, "RPBE": 0.596}, {"member": "bare β-Si₃N₄(0001)", "note": "Its own record lists a doubt."}, {"member": "bare θ-TaN(0001), ending in Ta", "note": "Its own record lists a doubt.", "rev-vdW-DF2": 0.281, "r²SCAN+rVV10": 0.305, "RPBE": 0.277}]}, {"quantity": "barrier for hopping, in any other direction, in eV", "methods_and_checks": ["Plane-wave PAW in the DFT code. Sites and paths were searched on a learned potential that was corrected to each member's first method, and were converged in every semilocal one, while any hybrid's values are single points. A barrier for hopping is the highest saddle on the lowest route that was found from the adatom's lowest site to a copy of it, less that site's energy. On flat faces, mostly of metals, r²SCAN+rVV10's barriers have a median error of 26% against 87 measurements, which misses our mark of 20%. Only 9 of them weren't on metals."], "members": [{"member": "bare GaN(10-10)", "note": "Its own record lists a doubt, and the adatom is only metastable on the surface. A rearranged structure has an adsorption energy of -3.50 eV in r²SCAN+rVV10.", "r²SCAN+rVV10": 1.604, "rev-vdW-DF2": 2.311, "PBEsol": 2.376, "HSE06": 1.414}, {"member": "bare NiAl(110)", "note": "Its own record lists a doubt.", "r²SCAN+rVV10": 0.389, "rev-vdW-DF2": 0.822, "RPBE": 0.443}, {"member": "bare NiSi(010), in the setting Pnma, whose b is the shortest axis", "note": "Its own record lists a doubt.", "r²SCAN+rVV10": 2.716, "rev-vdW-DF2": 3.002, "RPBE": 2.782}], "agreement": {"margin": 0.02, "all methods": {"on_each_member's_sign": {"agree": 3, "disagree": 0}, "on_each_pair's_order": {"agree": 3, "disagree": 0}}, "rev-vdW-DF2 against r²SCAN+rVV10": {"on_each_member's_sign": {"agree": 3, "disagree": 0}, "on_each_pair's_order": {"agree": 3, "disagree": 0}, "mean_difference": 0.475, "mean_absolute_difference_as_percent_of_the_mean_size": 30.3, "mean_absolute_difference_in_changes_between_members_as_percent_of_their_mean_size": 18.1}, "RPBE against r²SCAN+rVV10": {"on_each_member's_sign": {"agree": 2, "disagree": 0}, "on_each_pair's_order": {"agree": 1, "disagree": 0}, "mean_difference": 0.06, "mean_absolute_difference_as_percent_of_the_mean_size": 3.9, "mean_absolute_difference_in_changes_between_members_as_percent_of_their_mean_size": 0.5}}}]}